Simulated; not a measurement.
{"formula": "RaPb5S6", "space_group": "C2/m", "property": "Bader charges", "method": {"name": "r²SCAN+rVV10, with Bader's analysis of the density", "program": "our DFT code", "known_error": "In our tests on over 100 crystals, our DFT code's and VASP's mean charges of an element differed by 0.01 e in the median, and by about 0.3 e at most, in perchlorates, where our DFT code's match a calculation with all the electrons."}, "notes": ["A Bader charge is not an oxidation state: in a salt it's usually smaller, and in an alloy it also counts how the atoms share the space.", "Our own script averages the atoms' charges, and gives any maximum of the density on a bond between two like atoms of a non-metal or metalloid to those atoms.", "The values leave out spin–orbit coupling.", "The remaining notes are on the crystal's structure and ground state.", "Nearly all the compounds of Ra from which the hull is built are copies of like elements' compounds, so a missing competing phase is likelier than usual.", "Without spin–orbit coupling, the gap in r²SCAN+rVV10 of a compound of Pb, Bi or Po can be far wider than the real one, as it is in PbTe and Bi₂Te₃.", "With spin–orbit coupling a gap in r²SCAN+rVV10 is usually too narrow, so it needn't be nearer the real one than the gap without."], "structure": {"cell": {"a": 7.478, "b": 12.787, "c": 7.388, "beta": 109.19}, "sites": [["Ra", "2a", 0, 0, 0], ["Pb", "2d", 0, 0.5, 0.5], ["Pb", "4g", 0, 0.3372, 0], ["Pb", "4h", 0, 0.1703, 0.5], ["S", "4i", 0.2711, 0, 0.7538], ["S", "8j", 0.2369, 0.3262, 0.7387]], "relaxed_in": "r²SCAN+rVV10", "starting_structure": "a guess, made by putting other elements into another crystal's structure, with its cell estimated from like compounds, by learned potentials and a fit to DFT's volumes"}, "values": {"mean_charges_e": {"Ra": 1.49, "Pb": 1.04, "S": -1.12}, "mean_basin_volumes_Å3": {"Ra": 29.6, "Pb": 25.2, "S": 29.6}}, "ground_state": {"method": "r²SCAN+rVV10", "program": "our DFT code", "energy_above_hull_meV_per_atom": 13, "magnetic_order": "none"}, "run_times": {"this_property": ["Our DFT code, r²SCAN+rVV10 single point with Bader charges (12 atoms, 5×5×5 k-mesh): 20 s on 16 vCPUs (Intel Xeon)."]}}